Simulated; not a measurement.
{"formula": "PbCl2", "space_group": "Pnma", "property": "relaxed structure and ground state", "method": {"name": "LAK", "program": "VASP 6.6.1", "in_general": "The crystal is relaxed with density functional theory in VASP, a plane-wave PAW code, using LAK, a meta-GGA functional, with spin. DFT starts from a learned potential's guess (PET-MAD or PET-OMat) where that lies near the starting structure, and from the starting structure too where the guess goes far. A few collinear magnetic orders are tried wherever a moment survives, and the relaxation keeps the starting symmetry unless such an order lowers it. All this is at 0 K, for perfectly ordered crystals, without zero-point energy, spin–orbit coupling, a Hubbard U or long-range dispersion forces. VASP gives the energies, forces and stresses, and our own optimiser moves the atoms and the cell, with the stress corrected for the finite cutoff.", "caveats": ["Spin–orbit coupling, which is left out, may narrow this gap. In our tests on 186 insulators with lead, pooled over methods from PBE and r²SCAN to hybrids and G₀W₀, it took 0.3 eV off the gap in the median, and up to 1.4."]}, "values": {"volume_Å3_per_atom": 27.77, "density_g_per_cm3": 5.54, "formation_energy_eV_per_atom": -1.58, "band_gap_eV": 4.5, "least_direct_gap_eV": 4.59, "magnetic_order": "none"}, "structure": {"cell": {"a": 7.792, "b": 4.616, "c": 9.263}, "sites": [["Pb", "4c", 0.2379, 0.25, 0.0913], ["Cl", "4c", 0.0189, 0.25, 0.8411], ["Cl", "4c", 0.1417, 0.25, 0.4226]], "relaxed_in": "LAK", "starting_structure": "a measured one from the Crystallography Open Database", "before_relaxation": {"space_group": "Pnma", "cell": {"a": 7.608, "b": 4.525, "c": 9.03}, "sites": [["Pb", "4c", 0.2383, 0.25, 0.0956], ["Cl", "4c", 0.0232, 0.25, 0.837], ["Cl", "4c", 0.139, 0.25, 0.4258]]}}, "measured": ["Measured at an unlisted temperature: a = 7.608 Å, b = 4.525 Å and c = 9.030 Å (Wyckoff, Crystal Structures, volume 1, 1963; COD 9009195). The relaxed volume is 7.2% larger. In the measured cell, the relaxed fractional coordinates put every atom within 0.05 Å of its measured place."], "notes_on_the_results": {"notes": ["Relaxed PbCl₂: space group Pnma, 12 atoms in the primitive cell, 27.77 Å³ per atom, 5.54 g/cm³", "Neighbours: Pb has 7 Cl at 2.88 to 3.16 Å [2 more Cl at 3.78 Å]. Cl1 has 3 Pb (1 at 2.88 and 2 at 3.12 Å). Cl2 has 4 Pb (2 at 2.94, 1 at 3.15 and 1 at 3.16 Å).", "Formation energy: −1.580 eV per atom, from fcc Pb (space group Fm-3m) and Cl₂ molecules.", "Magnetism: no moments survive from a start with parallel spins.", "Band gap (LAK): 4.50 eV, indirect, from a point near k = (0.04, 0.45, 0.28) to a point near k = (0.38, 0, 0.39). The least direct gap is 4.59 eV, at a point near k = (0.39, 0, 0.39). Spin–orbit coupling, which is left out, may narrow this gap. In our tests on 186 insulators with lead, pooled over methods from PBE and r²SCAN to hybrids and G₀W₀, it took 0.3 eV off the gap in the median, and up to 1.4. Here k is in the reciprocal axes of the conventional cell."]}, "run_times": {"this_calculation": ["VASP, LAK single point (12 atoms, 16 k-points, spin-polarised, light settings): 3.3 min on 4 vCPUs (AMD EPYC).", "The learned potential PET-OMat, finite-difference Hessian to precondition DFT's relaxation, 2 runs (12 atoms): 8 to 9 s each on 4 vCPUs (AMD EPYC).", "VASP, LAK relaxation (12 atoms, 16 k-points, 5 steps): 9.5 min on 4 vCPUs (AMD EPYC).", "VASP, LAK relaxation (12 atoms, 60 k-points, 3 steps): 3.1 min on 16 vCPUs (Intel Xeon).", "VASP, LAK single point with band energies (12 atoms, 45 k-points, bands at 188 k-points): 13 min on 16 vCPUs (AMD EPYC).", "Together these used 5.2 vCPU-hours."]}}